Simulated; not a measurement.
{"formula": "Sr2GeSbAs", "space_group": "P2_1/m", "property": "relaxed structure and formation energy", "method": {"name": "r²SCAN+rVV10", "program": "dft"}, "notes": ["A learned potential took the relaxation's first steps, and DFT finished it. No distortion of lower symmetry was looked for, except any that an order of spins or orbitals brings, so the crystal may be unstable against one.", "The values with spin–orbit coupling rest on a further run, with no atom moved. All the others leave it out.", "The hull is built from a list of measured and predicted phases of these elements, in the same method. Most of those were relaxed by a learned potential and then loosely by DFT, which in a few left the potential's cell as it was.", "The states at the Fermi level are averaged over about 0.1 eV.", "A label such as Sr1 counts that element's sites, in the structure's order.", "Our list of phases has no other structure of this formula, so none was compared."], "caution": "Some of these results are doubtful; see the notes after them.", "structure": {"cell": {"a": 7.408, "b": 4.411, "c": 10.077, "beta": 107.03}, "sites": [["Sr", "2e", 0.231, 0.25, 0.4026], ["Sr", "2e", 0.2329, 0.25, -0.0173], ["Ge", "2e", 0.5041, 0.25, 0.8049], ["Sb", "2e", 0.699, 0.25, 0.328], ["As", "2e", 0.8312, 0.25, 0.8106]], "relaxed_in": "r²SCAN+rVV10", "before_relaxation": {"source": "a calculated one from the Alexandria database", "space_group": "P2_1/m", "cell": {"a": 7.066, "b": 4.935, "c": 9.507, "beta": 104.11}, "sites": [["Sr", "2e", 0.2177, 0.25, 0.4121], ["Sr", "2e", 0.2512, 0.25, 0.0062], ["Ge", "2e", 0.4971, 0.25, 0.7605], ["Sb", "2e", 0.6749, 0.25, 0.3013], ["As", "2e", 0.8509, 0.25, 0.7979]]}}, "values": {"formation_energy_eV_per_atom": -0.899, "energy_above_hull_meV_per_atom": 103, "cohesive_energy_eV_per_atom": 3.66, "band_gap_eV": 0.0, "states_at_fermi_level_per_eV_per_atom": 0.12, "unenhanced_sommerfeld_coefficient_mJ_per_K2_per_mol_of_atoms": 0.28, "density_g_per_cm3": 4.69, "volume_Å3_per_atom": 31.48, "magnetic_order": "none", "formation_energy_with_spin_orbit_eV_per_atom": -0.9, "band_gap_with_spin_orbit_eV": 0.0, "states_at_fermi_level_with_spin_orbit_per_eV_per_atom": 0.12, "dimensions_of_bonding": 3, "is_polar": false, "nearest_neighbours_Å": {"Ge–As": 2.41, "Ge–Sb": 2.78, "Sr–As": 2.97}, "neighbours": {"Sr1": "2 As at 3.02 Å (94° apart) and 4 Sb (2 at 3.42, 1 at 3.76 and 1 at 3.79 Å)", "Sr2": "3 As (1 at 2.97 and 2 at 3.16 Å) and 1 Ge at 3.06 Å [SrAs₃, with angles of 88 and 94°]", "Ge": "1 As at 2.41 Å, 2 Sb at 2.78 Å and 1 Sr at 3.06 Å", "Sb": "2 Ge at 2.78 Å (105° apart) and 4 Sr (2 at 3.42, 1 at 3.76 and 1 at 3.79 Å) [2 more Sr at 3.98 Å]", "As": "1 Ge at 2.41 Å and 5 Sr (1 at 2.97, 2 at 3.02 and 2 at 3.16 Å) [AsGeSr₅ octahedron, angles 71 to 109°]"}, "lowest_mixture_of_other_formulas": [{"formula": "Sr4GeAs4", "space_group": "P-43n", "share_of_atoms": 0.45, "formation_energy_eV_per_atom": -1.195, "structure_is_from": "the Materials Project"}, {"formula": "SrSb", "space_group": "P-62m", "share_of_atoms": 0.4, "formation_energy_eV_per_atom": -1.161, "structure_is_by_analogy": true}, {"formula": "Ge", "share_of_atoms": 0.15}], "energy_above_that_mixture_meV_per_atom": 103}, "notes_on_the_results": {"notes": ["The crystal's relaxation moved far from the starting structure.", "Through its 2 As, Sr1 shares an edge with 1 Sr, and corners with 6 Sr (Sr–As–Sr 94 to 163°). Through its 3 As, Sr2 shares edges with 3 Sr, and corners with 6 Sr (Sr–As–Sr 88 to 163°). That count leaves out Ge and Sb.", "The formation energy is relative to fcc Sr (ferromagnetic in r²SCAN+rVV10, unlike the real metal; the moments lower that metal by about 8 meV per Sr atom), diamond Ge, rhombohedral Sb and grey As.", "No moments survive from a start with parallel spins.", "It has no gap, as the valence and conduction bands overlap, by at least 0.23 eV.", "With spin–orbit coupling it has no gap, as the valence and conduction bands overlap by at least 0.23 eV. Without it there is none, as they overlap by at least 0.23 eV. The two overlaps come from different k-points, so a change in them needn't all be the coupling's."], "on_the_method": {"known_error": "On compounds with a large volume per atom in our tests, it missed measured formation enthalpies by 0.06 eV per atom and volumes by 1.7% on average. Its competing phases and elements may have used any of our builds. Put on one zero, their energies agreed within 0.13 meV per atom in nine of ten, but about one magnetic run in fifty ended in another state."}}, "run_times": {"relaxation_and_ground_state": ["The learned potential PET-MAD, first guess at the structure, which DFT may not use (10 atoms): 11 s on 4 vCPUs (Intel Xeon).", "r²SCAN+rVV10 single point, 2 runs (10 atoms): 14 s (96 k-points, light settings) and 18 s (36 k-points, spin-polarised) on 4 vCPUs (AMD EPYC).", "r²SCAN+rVV10 single point, 2 runs (10 atoms): 8 s (96 k-points, spin-polarised, light settings) and 12 s (280 k-points) on 16 vCPUs (AMD EPYC).", "r²SCAN+rVV10 relaxation, 2 runs (10 atoms): 17 s (120 k-points, 5 steps) and 21 s (60 k-points, 12 steps) on 16 vCPUs (AMD EPYC).", "r²SCAN+rVV10 single point with band energies, 2 runs (10 atoms, 144 k-points): 11 s (bands at 30 k-points) and 16 s (bands at 234 k-points) on 16 vCPUs (AMD EPYC).", "r²SCAN+rVV10 single point with density of states (10 atoms, 70 k-points, 560-point k-mesh for the density of states): 12 s on 16 vCPUs (AMD EPYC).", "r²SCAN+rVV10+SOC single point with density of states (10 atoms, 70 k-points, 560-point k-mesh for the density of states): 53 s on 16 vCPUs (AMD EPYC).", "r²SCAN+rVV10+SOC single point with band energies (10 atoms, 70 k-points, bands at 15 k-points): 17 s on 16 vCPUs (AMD EPYC).", "Together these used 47 vCPU-minutes."]}}